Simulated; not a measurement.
{"molecule": "Se(NH2)(OtBu)", "what": "The cross section and rate for the ionisation of amido(tert-butoxo)selenium by electrons, with its polarisability, in the gas", "formula": "C4H11NOSe", "ligands": {"NH2": "amido", "OtBu": "tert-butoxo"}, "about": "Each species is calculated as one molecule in vacuum, in its lowest form found. Molecules are chosen to fill series, and some have never been made.", "series": ["The ions of M(NH2)(OtBu), in the gas", "The ions of Se(OtBu)X, in the gas", "The ions of Se(NH2)X, in the gas"], "method": {"structure": "The lowest form found of the neutral, a singlet, from starts that the learned potential OrbMol-v2 proposed. It was relaxed in ωB97X-D3(BJ), in PySCF.", "cross_section": "The binary-encounter-Bethe (BEB) model of Kim and Rudd (Phys. Rev. A 50, 3954), a formula with no fitted constant, on the binding and kinetic energies of Hartree–Fock orbitals from PySCF 2.15.1. Those are in def2-TZVP. The level with the largest share (94%) of the orbital that ωB97X-D3(BJ)'s ion lacks is moved to ωB97M-V's vertical ionisation energy, as is any that lies above that, and the others keep Hartree–Fock's energies, which are often too deep. The rates depend strongly on those levels, so they're rougher than the peak. It's the total over all the ions that a collision gives, but leaves out excitation followed by autoionisation. Orbitals of like energies are listed together. Atoms beyond Ne have that basis uncontracted, and SBKJC core potentials, after Huo and Kim (Chem. Phys. Lett. 319, 576). Ionisation from those cores is left out.", "on_G₀W₀'s_levels": "The same sum, on ωB97X-D3(BJ)'s orbitals in that basis, with their binding energies from PySCF's G₀W₀ (density-fitted, by analytic continuation), and with no level moved. Each estimates a band of the photoelectron spectrum, without spin–orbit coupling, though beyond about 20 eV a real band often breaks up into satellites. Levels that DFT puts deeper than 40 eV only keep DFT's energies, and are marked so. A level's make-up is Löwdin's, in the free atoms' orbitals.", "dipole_and_polarisability": "ωB97M-V without its VV10 term, in PySCF, with all electrons in x2c-TZVPPall and diffuse functions. The polarisability is the electronic part alone, from the dipole in small static fields."}, "checks_against_measurements": ["On 13 measured peak cross sections of main-group molecules (etchants, CO2 and halides of Si, Ga, Ge and Sn), BEB on Hartree–Fock's levels is off by a mean of 1.54 Å² (20.6%), and it misses the limits that were set beforehand (20% in values, 50% in their differences, and 85% of those with the right sign). Its mean signed error is -9.8%, and its largest is 3.71 Å². Its differences between related molecules are 38% off, and 10 of the 11 that are clearly not zero have the right sign. On those 13, BEB on G₀W₀'s levels is off by 22.7%, and misses the limits too. On 7 more (alcohols, oxides of nitrogen and C2H2), which are too few to judge, the two are off by 12.5% and 20.6%, or 16.1% and 19.5% with a rough value for SiMe4.", "The rates, and the cross sections away from the peak, aren't checked.", "On 240 measured photoelectron bands up to 20 eV, of 50 small closed-shell molecules with no metal (matched in order), G₀W₀ is off by a mean of 0.24 eV (1.6%) and at most 1.0 eV, which passes the limit of 3% that was set beforehand. On 58 measured first bands of closed shells, many with heavy atoms, G₀W₀ is off by a mean of 0.15 eV (1.3%) and at most 0.5 eV, which passes the limit of 3% that was set beforehand. Radicals' aren't checked.", "On 16 measured polarisabilities (of hydrides, halides, three metallocenes and OsO4), ωB97M-V is off by a mean of 0.31 Å³ (3.6%), which passes the limit of 6% that was set beforehand, as do its trends. It had no case like this one, so this counts as unchecked."], "vertical_ionisation_energy_eV": {"ωB97M-V": 8.45, "PBE0-D3(BJ)": 8.33, "r²SCAN-D4": 8.23, "B2GP-PLYP-D3(BJ)": 8.39, "CCSD(T)": 8.5}, "Hartree–Fock_orbitals_[binding_eV,kinetic_eV,electrons]": [[9.0, 22.9, 2, "moved to the ionisation energy"], [11.5, 48.1, 4], [12.8, 37.5, 2], [13.4, 34.1, 2], [14.0, 38.7, 2], [14.1, 32.0, 4], [14.7, 31.0, 2], [15.3, 29.8, 2], [15.7, 31.1, 2], [17.0, 32.6, 4], [17.4, 34.0, 2], [18.5, 34.0, 2], [20.3, 40.1, 2], [23.8, 28.7, 2], [25.6, 34.7, 4], [29.1, 39.8, 2], [31.9, 45.6, 2], [36.7, 64.4, 2], [305.7, 435.9, 8], [423.8, 601.9, 2], [559.5, 794.5, 2]], "BEB_cross_section_Å²": {"10 eV": 0.381, "12 eV": 0.922, "15 eV": 2.37, "20 eV": 6.08, "30 eV": 11.8, "50 eV": 16.8, "70 eV": 18.0, "100 eV": 17.6, "200 eV": 14.1, "500 eV": 8.28, "1000 eV": 5.03}, "its_peak": {"eV": 76, "Å²": 18.0}, "BEB_rate_coefficient_for_Maxwellian_electrons_m³_per_s": {"kT = 2 eV": {"value": 5.3e-16, "with_the_methods'_highest_and_lowest_ionisation_energies": [5.2e-16, 6e-16]}, "kT = 3 eV": {"value": 3.7e-15, "with_the_methods'_highest_and_lowest_ionisation_energies": [3.7e-15, 4e-15]}, "kT = 5 eV": {"value": 2.3e-14, "with_the_methods'_highest_and_lowest_ionisation_energies": [2.3e-14, 2.4e-14]}, "kT = 10 eV": {"value": 1.2e-13, "with_the_methods'_highest_and_lowest_ionisation_energies": [1.2e-13, 1.2e-13]}}, "on_G₀W₀'s_levels": {"G₀W₀_levels_[binding_eV,kinetic_eV,electrons,make-up]": [[8.5, 25.1, 2, "84% Se 4p"], [10.0, 54.6, 2, "42% O 2p, 39% N 2p"], [10.5, 49.0, 2, "35% O 2p, 23% N 2p"], [11.7, 39.6, 2, "41% C 2p, 25% N 2p"], [12.5, 35.7, 2, "55% C 2p, 25% H 1s"], [12.8, 39.7, 2, "41% C 2p, 28% O 2p"], [13.2, 31.7, 4, "44% C 2p, 32% H 1s"], [13.8, 30.9, 2, "48% C 2p, 30% H 1s"], [14.3, 29.0, 2, "50% C 2p, 28% H 1s"], [14.6, 31.6, 2, "39% C 2p, 23% H 1s"], [15.6, 31.0, 4, "56% C 2p, 21% H 1s"], [16.1, 34.8, 2, "42% C 2p"], [17.2, 34.3, 2, "59% N 2p, 29% H 1s"], [18.3, 41.4, 2, "23% C 2p, 20% C 2s"], [21.4, 31.2, 2, "41% Se 4s"], [22.6, 35.3, 4, "44% C 2s, 30% H 1s"], [25.1, 41.0, 2, "51% C 2s"], [27.5, 45.5, 2, "53% N 2s, 22% H 1s"], [30.8, 62.6, 2, "59% O 2s"], [279.8, 435.5, 8, "99% C 1s", "DFT's"], [392.5, 601.4, 2, "100% N 1s", "DFT's"], [523.0, 793.8, 2, "100% O 1s", "DFT's"]], "BEB_cross_section_Å²": {"10 eV": 0.332, "12 eV": 1.12, "15 eV": 3.15, "20 eV": 7.6, "30 eV": 14.1, "50 eV": 19.3, "70 eV": 20.4, "100 eV": 19.8, "200 eV": 15.7, "500 eV": 9.17, "1000 eV": 5.55}, "its_peak": {"eV": 73, "Å²": 20.4}, "BEB_rate_coefficient_for_Maxwellian_electrons_m³_per_s": {"kT = 2 eV": 6.3e-16, "kT = 3 eV": 4.6e-15, "kT = 5 eV": 2.8e-14, "kT = 10 eV": 1.4e-13}, "agreement": "Its first level, at 8.54 eV, is 1% above ωB97M-V's vertical ionisation energy. Its peak is 13% above that on Hartree–Fock's levels, and its rate at kT = 3 eV is 23% above theirs."}, "in_ωB97M-V": {"dipole_moment_D": 1.89, "mean_polarisability_Å³": 13.8}, "atoms_in_ωB97X-D3(BJ)_Å": "Se 0.000 0.000 0.000; N 0.831 -0.229 1.582; H 1.283 0.598 1.946; H 0.262 -0.685 2.282; C -0.054 3.048 1.063; C -1.213 2.518 0.215; C -0.999 2.837 -1.265; C -2.542 3.090 0.706; O -1.372 1.087 0.393; H -0.193 2.770 2.119; H 0.908 2.649 0.707; H -0.005 4.146 0.997; H -0.057 2.398 -1.627; H -0.950 3.926 -1.423; H -1.829 2.433 -1.864; H -3.374 2.671 0.120; H -2.554 4.186 0.601; H -2.701 2.834 1.764", "run_times": ["ωB97X-D3(BJ) relaxations of a neutral species, with its vibrations, and its single points in four functionals and with spin–orbit coupling, and its ions at that structure, its Hartree–Fock orbitals and its dipole in small fields, in PySCF (18 atoms): 766 s on 8 vCPUs (AMD EPYC).", "ωB97X-D3(BJ) single points of a neutral and its cation, with the neutral's Hartree–Fock orbitals and G0W0 levels, in PySCF (18 atoms): 133 s on 8 vCPUs (AMD EPYC)."]}